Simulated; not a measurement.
{"title": "PH₃(g) → PH₂* + H*, at two bonded surface atoms (bare In and bare As) on InAs(110)", "sort": "dissociative adsorption", "process": "epitaxy on InAs from the vapour, or its doping, pretreatment or contamination", "equation": "PH₃(g) → PH₂* + H*", "surface": "InAs(110): unreconstructed, and the face of cleavage rather than the usual one of growth. It is clean. The site is two bonded surface atoms (In and As), which are bare. In the equation, * marks a group on the surface.", "molecules": ["phosphine"], "series": [{"series": "dissociative adsorption, as the crystal changes (reaction: PH₃(g) → PH₂* + H*; face: (110); cover of the other sites: none; site: two bonded surface atoms)", "what_changes": "the crystal", "here": "InAs, at two bonded surface atoms (bare In and bare As)"}, {"series": "dissociative adsorption, as the reaction changes (crystal: InAs; face: (110); cover of the other sites: none; at two bonded surface atoms (bare In and bare As))", "what_changes": "the reaction", "here": "PH₃(g) → PH₂* + H*"}, {"series": "dissociative adsorption, as the face changes (reaction: PH₃(g) → PH₂* + H*; crystal: InAs; cover of the other sites: none)", "what_changes": "the face", "here": "(110), at two bonded surface atoms (bare In and bare As)"}], "method": {"slab": "The slab has 5 atomic layers, and was built at the bulk's r²SCAN+rVV10 lattice constants. Its lowest layer is held, as is the underside's ending of H. The top's reconstruction and cover were chosen, and weren't tested against others. For this record DFT relaxed all but the 24 held atoms of the slab's 72 (In₃₀As₃₀H₁₂), in a periodic cell of 12.90 by 12.17 Å at 90° (1.57 nm²) that is 25 Å high.", "dft": "Plane-wave PAW DFT in our DFT code, with a cutoff of 510 eV (around which the plane waves fade out), a 2×2 mesh of k-points shifted from Γ by 0.5 and 0.5 of a step, Gaussian smearing of 0.02 eV and a dipole correction. Each gas is one molecule in a box, at the same cutoff. Structures were converged on r²SCAN+rVV10's own forces, to 0.03 eV/Å unless a doubt says otherwise, by our optimiser, in which a learned potential only chooses the next point. Each energy is then a single point with a search for lower electronic states, magnetic ones included. The values in HSE06-D3(BJ), rev-vdW-DF2, RPBE and ωB97M-V are such single points on r²SCAN+rVV10's structures, and not those methods' own minima or saddles. RPBE has no dispersion term, so can put a state that dispersion binds, as it does a large adsorbed molecule, far too high.", "search": "Paths were searched with the potential PET-MAD (PET-MAD-S 1.6, learned from r²SCAN without spin), with D3(BJ) added. From 2 choices of reacting atoms it relaxed 106 poses with the bonds half made, tried to climb from 16 of them to saddles, and drove the bonds from 10 other starts, and found 15 paths, repeats included. The choices were of these sorts: PH₂ goes to the In atom and H to the As atom; PH₂ goes to the As atom and H to the In atom. 5 of the lowest paths were then tried in DFT. The record gives one that runs downhill from the gas if there is one, and otherwise the lowest, preferring those without side reactions. Each saddle has a negative curvature in DFT, and was followed down on both sides. A lower path, or another reaction altogether, may exist. Any barrier between the gas and the path's start wasn't searched for in DFT.", "zero_point_terms": "They are harmonic, from the vibrations of 10 atoms at and around the reacting bonds, with all the others held. Each is for r²SCAN+rVV10's own states, and needn't suit a method whose value is between others.", "warnings": "The optimiser's points go through the program's interface for dynamics, which can warn of a trajectory's energy whenever the search jumps to an unrelated structure. A real change of electronic state at a given structure shows against its single point, and is then listed as a doubt."}, "known_errors": ["This sort of step missed our check against measurements. Against 3 measured activation energies of hydrides' and HCl's sticking on Si(001) and Ge(001), with zero-point terms added and the lowest of our mechanisms for each, r²SCAN+rVV10 was off by 0.33 eV on average (98% of their mean size), and too low in each. On the same structures the error was 0.26 eV (77%) in HSE06-D3(BJ), 0.21 eV (62%) in rev-vdW-DF2, 0.19 eV (57%) in RPBE. An apparent activation energy of sticking is only a rough measure of the saddle's energy from the gas.", "In 94 random steps of this kind, a second search with two to four times the tries found a path more than 0.1 eV lower, or one with no barrier, in 6, where barriers averaged 1.0 eV. Six slower ones hadn't ended, and neither search can find a mechanism that wasn't among its routes.", "On our structures, mostly of non-metals, VASP's single points repeated 133 of r²SCAN+rVV10's barriers to 0.008 eV on average (1% of their mean size), and 159 reaction energies to 0.012 eV (1%). A finer k-mesh moved such values by under 0.01 eV on average (under 1%), and by 0.17 eV at most.", "Energies are electronic ones, extrapolated to no smearing, with no zero-point, thermal or entropy terms and no spin–orbit coupling. They hold for this slab and coverage, and the slab's size wasn't varied for this case."], "reacting_bonds": {"site_and_mechanism": "PH₂ goes to the In atom and H to the As atom", "bonds_to_form": ["P73–In8", "H74–As4"], "bonds_to_break": ["P73–H74"]}, "outcome": "One saddle was found on the path.", "values": [{"quantity": "barrier", "definition": "The energy of the saddle less that of the path's start.", "eV": {"r²SCAN+rVV10": 1.38, "HSE06-D3(BJ)": 1.44, "rev-vdW-DF2": 1.36, "RPBE": 1.36, "ωB97M-V": 1.69}, "agreement": "The slab's 4 methods with dispersion span 0.33 eV, or 24% of r²SCAN+rVV10's value.", "zero_point_term_to_add_eV": {"r²SCAN+rVV10": -0.11}}, {"quantity": "saddle's energy from the gas", "definition": "The energy of the saddle less that of the reactants apart. It's negative where the saddle lies below the gas's level.", "eV": {"r²SCAN+rVV10": 0.68, "HSE06-D3(BJ)": 0.62, "rev-vdW-DF2": 0.79, "RPBE": 1.21, "ωB97M-V": 1.0}, "agreement": "The slab's 4 methods with dispersion agree on the sign, and span 0.38 eV, or 56% of r²SCAN+rVV10's value. RPBE, without dispersion, has the same sign as r²SCAN+rVV10.", "zero_point_term_to_add_eV": {"r²SCAN+rVV10": -0.05}}, {"quantity": "reverse barrier", "definition": "The energy of the saddle less that of the path's end.", "eV": {"r²SCAN+rVV10": 1.15, "HSE06-D3(BJ)": 1.22, "rev-vdW-DF2": 1.13, "RPBE": 1.16, "ωB97M-V": 1.49}, "agreement": "The slab's 4 methods with dispersion span 0.36 eV, or 31% of r²SCAN+rVV10's value.", "zero_point_term_to_add_eV": {"r²SCAN+rVV10": -0.07}}, {"quantity": "adsorption energy", "definition": "The energy of the path's start less that of the reactants apart. It's negative where the gas binds, before it reacts. Only places near the reacting sites were searched.", "eV": {"r²SCAN+rVV10": -0.7, "HSE06-D3(BJ)": -0.82, "rev-vdW-DF2": -0.57, "RPBE": -0.15, "ωB97M-V": -0.69}, "agreement": "The slab's 4 methods with dispersion agree on the sign, and span 0.25 eV, or 36% of r²SCAN+rVV10's value. RPBE, without dispersion, has the same sign as r²SCAN+rVV10.", "zero_point_term_to_add_eV": {"r²SCAN+rVV10": 0.06}}, {"quantity": "reaction energy", "definition": "The energy of the path's end less that of the reactants apart. It's negative where the step releases energy. The product is the minimum in which this path ends, and may not be the lowest.", "eV": {"r²SCAN+rVV10": -0.47, "HSE06-D3(BJ)": -0.61, "rev-vdW-DF2": -0.34, "RPBE": 0.05, "ωB97M-V": -0.49}, "agreement": "The slab's 4 methods with dispersion agree on the sign, and span 0.27 eV, or 57% of r²SCAN+rVV10's value. RPBE, without dispersion, has the opposite sign to r²SCAN+rVV10.", "zero_point_term_to_add_eV": {"r²SCAN+rVV10": 0.01}}], "rate_constants": {"about": "log₁₀ of rates in s⁻¹ over one saddle at one site, by harmonic transition-state theory. Each takes its method's energies, and r²SCAN+rVV10's quantum vibrations of the atoms that the zero-point terms cover, with those under 50 cm⁻¹ raised to that. The spread is that of the methods with dispersion. It isn't the whole error, since tunnelling, other paths, anharmonic motion and the other atoms' entropy are left out. None is given where a barrier is too low for the theory, or from a molecule that the method binds by under 3kT. They haven't been checked against measurements, and aren't rates of growth or etching.", "tables": [{"of": "From the gas over the saddle. It's for a free site and an ideal gas at 1 Torr, and holds while adsorbed molecules mostly desorb again. None is given where they would mostly fill the site.", "rates": [{"celsius": 400, "log10_per_second": {"r²SCAN+rVV10": -2.4, "HSE06-D3(BJ)": -1.9, "rev-vdW-DF2": -3.2, "RPBE": -6.3, "ωB97M-V": -4.7}, "spread_in_decades": 2.8}, {"celsius": 550, "log10_per_second": {"r²SCAN+rVV10": -1.4, "HSE06-D3(BJ)": -1.0, "rev-vdW-DF2": -2.0, "RPBE": -4.6, "ωB97M-V": -3.3}, "spread_in_decades": 2.3}, {"celsius": 700, "log10_per_second": {"r²SCAN+rVV10": -0.7, "HSE06-D3(BJ)": -0.3, "rev-vdW-DF2": -1.2, "RPBE": -3.4, "ωB97M-V": -2.3}, "spread_in_decades": 2.0}]}, {"of": "From the path's start over the saddle. The molecule can desorb instead, so this doesn't rank gases by how readily they react.", "rates": [{"celsius": 400, "log10_per_second": {"r²SCAN+rVV10": 2.6, "HSE06-D3(BJ)": 2.2, "rev-vdW-DF2": 2.8, "RPBE": null, "ωB97M-V": 0.3}, "spread_in_decades": 2.5}, {"celsius": 550, "log10_per_second": {"r²SCAN+rVV10": 4.4, "HSE06-D3(BJ)": 4.0, "rev-vdW-DF2": 4.5, "RPBE": null, "ωB97M-V": 2.5}, "spread_in_decades": 2.0}, {"celsius": 700, "log10_per_second": {"r²SCAN+rVV10": 5.6, "HSE06-D3(BJ)": 5.3, "rev-vdW-DF2": 5.7, "RPBE": null, "ωB97M-V": 4.0}, "spread_in_decades": 1.7}]}, {"of": "Backwards from the path's end over the saddle.", "rates": [{"celsius": 400, "log10_per_second": {"r²SCAN+rVV10": 4.2, "HSE06-D3(BJ)": 3.6, "rev-vdW-DF2": 4.3, "RPBE": 4.1, "ωB97M-V": 1.6}, "spread_in_decades": 2.7}, {"celsius": 550, "log10_per_second": {"r²SCAN+rVV10": 5.7, "HSE06-D3(BJ)": 5.2, "rev-vdW-DF2": 5.8, "RPBE": 5.6, "ωB97M-V": 3.6}, "spread_in_decades": 2.2}, {"celsius": 700, "log10_per_second": {"r²SCAN+rVV10": 6.7, "HSE06-D3(BJ)": 6.3, "rev-vdW-DF2": 6.8, "RPBE": 6.7, "ωB97M-V": 5.0}, "spread_in_decades": 1.8}]}]}, "states": {"about": "All of these are r²SCAN+rVV10's, unless a key names another method. An atom's number is its place in the cell, and a bonded neighbour is any atom within about 1.3 times the sum of the covalent radii, which at a saddle can be a mere contact. Energies count from the surface before the step, with any arriving gas far away. An imaginary wavenumber is from DFT's curvature along a direction that the optimiser's model gave, so its size is a lower limit. Stiff vibrations are the harmonic ones above 1300 cm⁻¹, of the atoms around the reacting bonds alone. A slab's gap and edges are those of the whole thin slab at its k-points, surface states and underside included, so they aren't the material's own. Those points omit Γ, so they can overstate even the slab's gap, and serve only to compare states. Where a molecule has no bound empty level, its LUMO is a state of its box. The dipole is the whole cell's, and is positive where its positive end is on top.", "in_order": [{"state": "the surface before the step", "is": "a minimum", "bonded_neighbours_Å": {"As4": "In7 2.61, In8 2.61, In16 2.65", "In8": "As20 2.60, As5 2.61, As4 2.61"}, "bader_charges_e": {"As4": -0.68, "In8": 0.74}, "gap_eV": {"r²SCAN+rVV10": 1.79, "HSE06-D3(BJ)": 2.13}, "band_edges_from_the_vacuum_eV": {"r²SCAN+rVV10": {"highest_filled": -5.36, "lowest_empty": -3.57}, "HSE06-D3(BJ)": {"highest_filled": -5.51, "lowest_empty": -3.38}}, "dipole_e_Å": 0.12}, {"state": "the arriving gas", "is": "a molecule of PH₃", "lengths_Å": {"P73–H74": 1.42}, "stiff_vibrations_per_cm": [2395, 2403, 2405], "bonded_neighbours_Å": {"P73": "H74 1.42, H75 1.42, H76 1.42", "H74": "P73 1.42"}, "bader_charges_e": {"P73": 1.52, "H74": -0.51}, "homo_lumo_gap_eV": {"r²SCAN+rVV10": 6.77, "HSE06-D3(BJ)": 6.92}}, {"state": "the path's start", "is": "a minimum", "energy_eV": -0.7, "lengths_Å": {"P73–In8": 2.76, "H74–As4": 4.17, "P73–H74": 1.41}, "stiff_vibrations_per_cm": [2406, 2444, 2461], "bonded_neighbours_Å": {"As4": "In7 2.60, In8 2.63, In16 2.64", "In8": "As20 2.62, As5 2.63, As4 2.63, P73 2.76", "P73": "H76 1.41, H74 1.41, H75 1.41, In8 2.76", "H74": "P73 1.41"}, "bader_charges_e": {"As4": -0.71, "In8": 0.79, "P73": 1.57, "H74": -0.49, "sum over the atoms from the gas": 0.11}, "gap_eV": {"r²SCAN+rVV10": 1.82, "HSE06-D3(BJ)": 2.16}, "dipole_e_Å": 0.5}, {"state": "the saddle", "is": "a saddle", "energy_eV": 0.68, "lengths_Å": {"P73–In8": 2.58, "H74–As4": 1.73, "P73–H74": 1.84}, "angles_deg": {"H74–P73–In8": 78, "P73–H74–As4": 124}, "imaginary_wavenumber_per_cm": 812, "stiff_vibrations_per_cm": [2346, 2424], "bonded_neighbours_Å": {"As4": "H74 1.73, In7 2.60, In16 2.64, In8 2.70", "In8": "P73 2.58, As20 2.60, As5 2.63, As4 2.70", "P73": "H75 1.41, H76 1.42, H74 1.84, In8 2.58", "H74": "As4 1.73, P73 1.84"}, "bader_charges_e": {"As4": -0.67, "In8": 0.82, "P73": 0.79, "H74": 0.01, "sum over the atoms from the gas": -0.19}, "gap_eV": {"r²SCAN+rVV10": 1.82, "HSE06-D3(BJ)": 2.16}, "dipole_e_Å": 0.19}, {"state": "the path's end", "is": "a minimum", "energy_eV": -0.47, "lengths_Å": {"P73–In8": 2.53, "H74–As4": 1.51, "P73–H74": 4.42}, "stiff_vibrations_per_cm": [2184, 2346, 2368], "bonded_neighbours_Å": {"As4": "H74 1.51, In7 2.63, In16 2.65, In8 2.76", "In8": "P73 2.53, As5 2.63, As20 2.67, As4 2.76", "P73": "H76 1.42, H75 1.42, In8 2.53", "H74": "As4 1.51"}, "bader_charges_e": {"As4": -0.35, "In8": 0.84, "P73": 0.71, "H74": -0.22, "sum over the atoms from the gas": -0.51}, "gap_eV": {"r²SCAN+rVV10": 1.83, "HSE06-D3(BJ)": 2.18}, "dipole_e_Å": -0.02}]}, "structures": {"about": "Positions in Å of the reacting groups and the atoms that hold them, with the vacuum along +z. The slab is periodic in its plane, so two bonded atoms may be printed a cell apart. The minima and saddles are r²SCAN+rVV10's.", "the path's start": "As4 2.16 4.27 16.29; As5 6.46 4.24 16.28; In7 0.01 5.53 15.56; In8 4.32 5.67 15.72; In16 2.16 2.99 13.98; As20 4.30 7.50 13.85; P73 4.42 7.30 17.95; H74 4.01 6.68 19.15; H75 3.64 8.48 18.01; H76 5.66 7.82 18.38", "the saddle": "As4 2.17 4.42 15.97; As5 6.45 4.26 16.29; In7 -0.10 5.60 15.51; In8 4.43 5.88 15.85; In16 2.16 2.81 13.88; As20 4.33 7.54 13.85; P73 3.43 6.28 18.19; H74 2.50 4.79 17.63; H75 2.45 7.27 17.98; H76 4.11 6.88 19.28", "the path's end": "As4 2.21 4.61 15.84; As5 6.48 4.19 16.32; In7 -0.19 5.63 15.52; In8 4.57 6.00 16.16; In16 2.17 2.90 13.82; As20 4.32 7.44 13.93; P73 4.26 7.20 18.37; H74 2.00 3.66 16.99; H75 3.55 8.28 17.77; H76 5.51 7.87 18.24"}, "run_times": ["relaxations with the learned potential PET-MAD and D3(BJ) (72 atoms): 22 s on 8 vCPUs (AMD EPYC).", "search for the step's paths with the learned potential PET-MAD and D3(BJ) (76 atoms): 1,669 s on 16 vCPUs (AMD EPYC).", "r²SCAN+rVV10 relaxation in our DFT code, with the learned potential PET-MAD choosing the steps, 4 runs (72 to 76 atoms): 77 to 283 s each on 16 vCPUs (Intel Xeon).", "r²SCAN+rVV10 single point in our DFT code, with a search for lower electronic states, 7 runs (72 to 76 atoms): 149 to 467 s each on 16 vCPUs (AMD EPYC, Intel Xeon).", "r²SCAN+rVV10 relaxation of a molecule in our DFT code, with the learned potential PET-MAD choosing the steps, 2 runs (4 atoms): 12 to 22 s each on 8 vCPUs (AMD EPYC).", "r²SCAN+rVV10 single point of a molecule in our DFT code, with a search for lower electronic states (4 atoms): 16 s on 8 vCPUs (AMD EPYC).", "r²SCAN+rVV10 search for saddles and their ends in our DFT code, with the learned potential PET-MAD choosing the steps (76 atoms): 1,919 s on 16 vCPUs (Intel Xeon).", "rev-vdW-DF2 single point of a molecule in our DFT code, with a search for lower electronic states (4 atoms): 9 s on 8 vCPUs (AMD EPYC).", "RPBE single point of a molecule in our DFT code, with a search for lower electronic states (4 atoms): 6 s on 8 vCPUs (AMD EPYC).", "HSE06-D3(BJ) single point of a molecule in our DFT code, with a search for lower electronic states (4 atoms): 10 s on 8 vCPUs (AMD EPYC).", "ωB97M-V single point of a molecule in our DFT code, with a search for lower electronic states (4 atoms): 29 s on 8 vCPUs (AMD EPYC).", "rev-vdW-DF2 single point in our DFT code, with a search for lower electronic states (72 atoms): 132 s on 16 vCPUs (AMD EPYC 9755).", "RPBE single point in our DFT code, with a search for lower electronic states (72 atoms): 131 s on 16 vCPUs (Intel Xeon).", "HSE06-D3(BJ) single point in our DFT code, with a search for lower electronic states (72 atoms): 23 s on one H100.", "ωB97M-V single point in our DFT code, with a search for lower electronic states (72 atoms): 67 s on one H100.", "rev-vdW-DF2 single points on 3 structures in our DFT code, with a search for lower electronic states (76 atoms): 264 s on 16 vCPUs (AMD EPYC).", "RPBE single points on 3 structures in our DFT code, with a search for lower electronic states (76 atoms): 451 s on 16 vCPUs (Intel Xeon).", "HSE06-D3(BJ) single points on 3 structures in our DFT code, with a search for lower electronic states (76 atoms): 75 s on one H100.", "ωB97M-V single points on 3 structures in our DFT code, with a search for lower electronic states (76 atoms): 212 s on one H100.", "r²SCAN+rVV10 force constants by finite differences in our DFT code, 4 runs (72 to 76 atoms): 574 to 2,684 s each on 16 vCPUs (AMD EPYC, Intel Xeon).", "r²SCAN+rVV10 force constants by finite differences in our DFT code (4 atoms): 36 s on 8 vCPUs (AMD EPYC)."]}